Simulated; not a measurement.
{"formula": "Mn2GaN", "space_group": "C2/m", "property": "magnetic ground state among collinear orders", "method": {"name": "r²SCAN", "program": "dft", "known_error": "On metals of V to Ni other than oxides and halides in our tests, it told rightly whether a magnet has a net moment or is an antiferromagnet in 82 of 96, made strong magnets' net moments 14% too large on average, and gave moments to 13 of 22 that have no magnetic order. Its competing phases and elements may have used any of our builds. Put on one zero, their energies agreed within 0.13 meV per atom in nine of ten, but about one magnetic run in fifty ended in another state."}, "notes": ["The moments are spins alone, and a site's is that within a sphere whose radius is about 0.4 of its atom's shortest bond.", "Plain r²SCAN's moments in the antiferromagnetic metals that we tested were about right where the measured ones are large, but 1 to 2 μB too high where those are about 2 μB or less. Plain r²SCAN also gives moments, small or large, to many metals that have no magnetic order.", "r²SCAN's large moments on Mn made several metals' volumes over 5% too large in our tests."], "caution": "Some of these results are doubtful; see the notes after them.", "structure": {"cell": {"a": 5.032, "b": 2.9, "c": 6.801, "beta": 104.99}, "sites": [["Mn", "4i", 0.2333, 0, 0.6734], ["Ga", "2a", 0, 0, 0], ["N", "2d", 0, 0.5, 0.5]], "relaxed_in": "r²SCAN", "starting_structure": "a calculated one from the Alexandria database"}, "values": {"magnetic_order": "antiferromagnetic", "kind_of_order_is_decided_in_this_method": true, "net_moment_μB_per_formula_unit": 0.0, "site_moments_μB": {"Mn": [3.03, -3.03], "Ga": [0.07, -0.07]}, "list_of_orders": [{"order": "the ground state's order (spins opposed in all of the Mn–Mn pairs at 2.81 Å, none at 2.87 Å, 2/3 at 2.90 Å, none at 4.01 Å, none at 4.08 Å and none at 4.56 Å)", "energy_meV_per_magnetic_atom": -260}, {"order": "spins opposed in half of the Mn–Mn pairs at 2.81 Å, all at 2.87 Å, 2/3 at 2.90 Å, none at 4.01 Å, none at 4.08 Å and all at 4.56 Å", "energy_meV_per_magnetic_atom": -246}, {"order": "spins opposed in none of the Mn–Mn pairs at 2.81 Å, all at 2.87 Å, 2/3 at 2.90 Å, all at 4.01 Å, all at 4.08 Å and none at 4.56 Å", "energy_meV_per_magnetic_atom": -220}, {"order": "spins opposed in half of the Mn–Mn pairs at 2.81 Å, all at 2.87 Å, 2/3 at 2.90 Å, all at 4.01 Å, none at 4.08 Å and none at 4.56 Å", "energy_meV_per_magnetic_atom": -193}, {"order": "parallel spins", "energy_meV_per_magnetic_atom": 0}]}, "ground_state": {"method": "r²SCAN", "program": "dft", "energy_above_hull_meV_per_atom": 37}, "notes_on_the_results": {"notes": ["By their coarse meshes of k-points, the list's energies can be several meV off.", "The crystal's structure is within 0.1 Å of space group R-3m.", "The crystal's relaxation began in space group R3m with 4 atoms in the primitive cell, and didn't keep that symmetry.", "Spins are opposed in all of the Mn–Mn pairs at 2.81 Å and in none at 2.87 Å. The spins form alternating (1 0 −1) layers, 2.3 Å apart. The pairs that N bridges at over 140° are Mn–N–Mn at 4.01 Å (180°) and 4.08 Å (180°), all parallel.", "This is the lowest state found from 41 collinear starts. The list's distances and energies, per Mn, are from rougher runs with fewer k-points, on one structure close to the final one. With the two compared states relaxed and with the full k-points, this state lies 240 meV per Mn below parallel spins. The list leaves out further states, from −178 up."]}}